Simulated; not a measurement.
{"formula": "MoRu3", "space_group": "P-6m2", "property": "thermal expansion", "method": {"name": "the quasi-harmonic approximation to first order (Grüneisen's relation), by finite displacements in r²SCAN", "program": "The DFT code for the forces and stresses, with our own scripts for the phonons and their sums", "known_error": "In our test of r²SCAN on 24 metals, mostly elements, the mean coefficient near 300 K was typically 10% from the measured one, and nine in ten were within 27%, while along an axis r²SCAN and PBEsol differed by up to 7 × 10⁻⁶/K in seven metals, and by 17 in a layered one."}, "notes": ["The phonons are frozen waves at 4 special wavevectors, in supercells of up to 16 atoms, with the crystal pulled and pushed by up to 0.8%.", "The modes and the stiffness are kept as at 0 K, so above 300 K a real crystal's coefficient usually rises further than these do.", "The full quasi-harmonic approximation, which lets the crystal soften as it swells and here, as a simplification, takes each frequency as a straight line in the strain, is no surer than the first order.", "In our test, a finer set of wavevectors typically moved the Grüneisen parameter of a group of modes by under 0.1, but by up to 0.4, and its mean frequency by up to 6%.", "The listed modes are at the volume of 0 K, and their Grüneisen parameters are for pressure from all sides. A single mode's is less sure than a group's, above all at a low frequency.", "In a metal the axes are much less sure than their mean.", "Left out are defects, melting and other changes of phase, and any anharmonicity beyond the modes' shift with strain.", "A mean coefficient is over the directions, and at one temperature unless a range is named. The bulk moduli are Reuss's bound. Those at 0 and 300 K are the static lattice's at those temperatures' volumes, so they have only the softening that comes from swelling. The modes are grouped by frequency, and their Grüneisen parameters are weighted by heat capacity. Those, the thermal pressures and any compliances are at the volume of 0 K with zero-point motion, and the mean coefficient is the thermal pressure over three times the modulus there.", "Wavevectors q are in the reciprocal axes of the conventional cell."], "caution": "The crystal's structure or ground state is in some doubt; see the notes after the results.", "structure": {"cell": {"a": 2.729, "c": 8.698}, "sites": [["Mo", "1a", 0, 0, 0], ["Ru", "1b", 0, 0, 0.5], ["Ru", "2h", "1/3", "2/3", 0.2559]], "relaxed_in": "r²SCAN", "starting_structure": "an ordered model of a disordered alloy, made by putting other elements into a structure from the Materials Project or the Crystallography Open Database and relaxing it with the learned potential PET-OMat"}, "values": {"mean_linear_expansion_at_300_K_1e-6_per_K": 7.2, "expansion_by_axis_at_300_K_1e-6_per_K": {"a": 6.4, "b": 6.4, "c": 8.8}, "thermal_pressure_by_axis_at_300_K_MPa_per_K": {"a": 6.3, "b": 6.3, "c": 7.5}, "compliances_at_0_K_per_TPa": {"S11 + S12": 1.64, "S13": -0.53, "S33": 2.07}, "mean_linear_expansion_by_temperature_1e-6_per_K": {"100 K": 4.6, "200 K": 6.6, "300 K": 7.2, "400 K": 7.4, "500 K": 7.5, "700 K": 7.7, "1000 K": 7.8, "1300 K": 7.9}, "mean_linear_expansion_from_300_to_1000_K_1e-6_per_K": 7.6, "fully_quasi_harmonic_expansion_at_300_K_1e-6_per_K": 7.5, "electrons_part_of_expansion_1e-6_per_K": 0.1, "mean_gruneisen_parameter_at_300_K": 2.34, "mean_frequency_by_third_of_the_modes_cm-1": {"lowest": 120, "middle": 177, "highest": 223}, "gruneisen_parameter_by_third_of_the_modes": {"lowest": 2.3, "middle": 2.4, "highest": 2.4}, "part_of_mean_expansion_by_third_of_the_modes_1e-6_per_K": {"lowest": 2.4, "middle": 2.4, "highest": 2.3}, "thermal_pressure_at_300_K_MPa_per_K": 6.7, "zero_point_swelling_percent_of_volume": 0.28, "volume_at_300_K_Å3_per_atom": 14.12, "density_at_300_K_g_per_cm3": 11.73, "static_bulk_modulus_GPa": 313, "bulk_modulus_at_0_K_GPa": 309, "bulk_modulus_at_300_K_GPa": 304, "heat_capacity_at_constant_pressure_at_300_K_J_per_K_mol_atoms": 24.5, "specific_heat_at_300_K_J_per_g_K": 0.246, "electrons_part_of_heat_capacity_J_per_K_mol_atoms": 0.7, "calculated_wavevectors": [{"at": "A", "percent_of_zone": 6.2, "modes_as_cm-1_and_gruneisen_parameter": [[56, 1.9], [56, 1.9], [70, 1.5], [70, 1.5], [119, 2.1], [122, 2.0], [122, 2.0], [135, 1.8], [173, 1.37], [173, 1.37], [184, 3.67], [225, 2.79]]}, {"at": "q = (1/4, 0, 1/2)", "percent_of_zone": 37.5, "modes_as_cm-1_and_gruneisen_parameter": [[93, 2.9], [114, 2.0], [119, 2.0], [126, 1.8], [157, 1.8], [167, 3.0], [187, 2.31], [196, 1.58], [201, 2.65], [202, 2.37], [226, 2.22], [233, 2.16]]}, {"at": "L", "percent_of_zone": 18.8, "modes_as_cm-1_and_gruneisen_parameter": [[102, 3.2], [131, 3.1], [136, 2.1], [138, 2.1], [160, 2.8], [167, 2.4], [169, 2.8], [194, 1.97], [199, 3.28], [217, 2.84], [225, 2.63], [271, 2.21]]}, {"at": "q = (1/4, 1/4, 1/2)", "percent_of_zone": 37.5, "modes_as_cm-1_and_gruneisen_parameter": [[121, 2.3], [127, 2.5], [149, 2.7], [159, 2.9], [164, 2.5], [180, 2.09], [200, 2.24], [202, 2.83], [216, 2.59], [226, 2.23], [227, 2.36], [254, 2.18]]}]}, "ground_state": {"method": "r²SCAN", "program": "dft", "energy_above_hull_meV_per_atom": 108, "magnetic_order": "none"}, "notes_on_the_results": {"notes": ["The wavevectors were chosen by the learned potentials PET-OMAD and PET-MAD, which give 7.3 and 10.8 × 10⁻⁶/K for the mean coefficient, on structures that the potentials relaxed and DFT didn't. To judge by them, this set may miss the mean coefficient by 0.5 × 10⁻⁶/K, and an axis by 1.2.", "No mode at these wavevectors has a negative Grüneisen parameter.", "In DFT the crystal has no imaginary mode at the wavevectors that were calculated for these numbers, near the volume that zero-point motion gives it. The electrons are smeared by 0.25 eV, which can hide an instability that comes from states near the Fermi level. The crystal is stable throughout the zone in the learned potentials PET-OMAD, PET-MAD and PET-OMat, on structures that the potentials relaxed and DFT didn't.", "A separate calculation of its harmonic spectrum, by frozen waves, found no imaginary mode at its own wavevectors.", "The remaining notes are on the crystal's structure and ground state.", "The crystal lies 108 meV per atom above another structure of this formula, one from the Materials Project in space group P6_3/mmc."]}, "run_times": {"this_property": ["The learned potential PET-OMAD, relaxation, and quasi-harmonic phonons in supercells (4-atom unit cell): 56 s on 4 vCPUs (AMD EPYC).", "The learned potential PET-MAD, relaxation, and quasi-harmonic phonons in supercells (4-atom unit cell): 89 s on 4 vCPUs (AMD EPYC).", "The learned potential PET-OMat, relaxation, and quasi-harmonic phonons in supercells (4-atom unit cell): 53 s on 4 vCPUs (AMD EPYC).", "r²SCAN single point, 36 runs: from 15 s (4 atoms, 3,087 k-points) to 92 s (8 atoms, 288 k-points) on 4 vCPUs, summing to 20 min.", "r²SCAN single point, 28 runs (16 atoms): from 20 s (144 k-points) to 30 s (120 k-points) on 16 vCPUs (AMD EPYC), summing to 11 min.", "Together these used 4.6 vCPU-hours."]}}